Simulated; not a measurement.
{"formula": "C6H8O5", "space_group": "P2/c", "property": "band gap", "method": {"name": "HSE06, without phonons or spin–orbit coupling, but for the values that name the coupling", "program": "dft", "known_error": ""}, "notes": ["Coordinates of k are in the reciprocal axes of the conventional cell."], "values": {"band_gap_eV": 3.9, "gap_type": "indirect", "valence_top_at": "Γ", "conduction_bottom_at": "zone-boundary point k = (0.5, 0.5, 0)", "least_direct_gap_eV": 4.15, "least_direct_gap_at": "zone-boundary point k = (0.5, 0.5, 0)", "band_gap_with_spin_orbit_eV": 3.9}, "structure": {"cell": {"a": 13.313, "b": 3.52, "c": 16.585, "beta": 128.51}, "sites": [["C", "4g", 0.0614, 0.1204, 0.1008], ["C", "4g", 0.0698, 0.0429, 0.4636], ["C", "4g", 0.13, 0.0752, 0.064], ["C", "4g", 0.3708, 0.4107, 0.9312], ["C", "4g", 0.4333, 0.4455, 0.3951], ["C", "4g", 0.4366, 0.355, 0.0358], ["H", "4g", 0.0555, 0.2011, 0.8096], ["H", "4g", 0.0723, 0.3728, 0.2131], ["H", "4g", 0.2245, 0.0035, 0.4774], ["H", "4g", 0.2315, 0.1403, 0.1138], ["H", "4g", 0.2704, 0.3319, 0.8768], ["H", "4g", 0.2779, 0.3625, 0.2568], ["H", "4g", 0.4293, 0.0936, 0.1373], ["H", "4g", 0.4422, 0.3198, 0.7513], ["O", "2e", 0, 0.6306, 0.25], ["O", "2f", 0.5, 0.8476, 0.25], ["O", "4g", 0.1268, 0.7684, 0.7014], ["O", "4g", 0.1348, 0.0866, 0.4246], ["O", "4g", 0.3714, 0.214, 0.0684], ["O", "4g", 0.3708, 0.3887, 0.2922]], "relaxed_in": "r²SCAN+rVV10", "starting_structure": "a measured one from the Crystallography Open Database"}, "ground_state": {"method": "r²SCAN+rVV10", "program": "dft", "energy_above_hull_meV_per_atom": 173, "band_gap_eV": 3.05, "magnetic_order": "none"}, "notes_on_the_results": {"notes": ["Spin–orbit coupling doesn't change the gap in r²SCAN on this structure, and so is taken not to change HSE06's.", "The remaining notes are on the crystal's structure and ground state.", "Its volume ends 6% smaller than in the measured structure from which it began. The calculation leaves out thermal and zero-point expansion."]}, "run_times": {"this_property": ["HSE06 single point with band energies (76 atoms, 18 k-points, bands at 6 k-points): 67 s on 32 vCPUs (Intel Xeon).", "r²SCAN single point, 2 runs (76 atoms): 10 s (20 k-points) and 21 s (72 k-points) on 16 vCPUs (Intel Xeon).", "r²SCAN single point with band energies, 3 runs (76 atoms, 20 k-points): from 9 s (bands at 20 k-points) to 40 s (bands at 70 k-points) on 16 vCPUs, summing to 71 s.", "r²SCAN+SOC single point with band energies (76 atoms, 20 k-points, with a search for the band edges over many further k-points): 21 s on 16 vCPUs (AMD EPYC).", "Together these used 69 vCPU-minutes.", "Of these, the runs added for a study of the band edges with spin–orbit coupling (methods run: r²SCAN, r²SCAN+SOC) used 33 vCPU-minutes.", "A calculation may also rest on runs that weren't added for it."]}}